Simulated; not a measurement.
{"step": "HCN* → CH* + N*", "face": "ε-TaN(10-11)", "about": "Part of a network of reactions for the thermal atomic layer deposition of TaN on itself. The slab was cut from the crystal at rev-vdW-DF2's lattice (a = 5.210, c = 2.913 Å), and is 9.2 Å thick, with its lowest 58% of atoms held and N outermost. In rev-vdW-DF2 it had the lowest surface energy of 12 endings with the film's own formula, of 4 low-index faces that aren't polar, each in its smallest cell. In rev-vdW-DF2's tests of this slab with Cl, CO and an adatom, a finer k-mesh than the energies' moved an energy of adsorption by up to 0.02 eV (0.7%), a wider cell (where the site was the same) by 0.006 eV (0.3%), and more held layers by 0.03 eV (1.1%), where the percentages are of those energies' mean size. Vibrations are taken on a rigid slab, so by the reduced mass the stretch of a bond to one of its N, other than H's, can be a quarter or more too low. The film is taken to be this form of the crystal, though it may grow in another, or be amorphous.", "method": "Plane-wave PAW DFT in our DFT code. rev-vdW-DF2 made the structures and vibrations, from starts that learned potentials proposed, and r²SCAN+rVV10, optB88-vdW and RPBE are single points on those structures. optB88-vdW is close kin to rev-vdW-DF2, so their agreement shows little, and RPBE has no dispersion, so it binds large fragments too weakly. A star marks what is adsorbed. Each fragment is alone in its cell on a clean face, where a film that grows is crowded and rough. Energies are electronic, with no zero-point energy unless they say so. The slab is Ta48N48, with its lowest 56 atoms held, in a cell of 1.12 nm² by 25 Å, with a dipole correction. Its k-mesh is 2×2 shifted for structures and 3×3 shifted for energies, which are extrapolated from a Gaussian smearing of 0.2 eV. Each energy had a search for lower electronic states. rev-vdW-DF2's also tested for a magnet, and the other methods have spin only where it found one. Wavenumbers are with the slab held still, so by the reduced mass the stretch of a bond to one of its atoms is too low, by up to about half where that atom is much the lighter. Reactants and products are each at their lowest found, and apart, from runs that aren't among those timed here. Free molecules and solids were relaxed in rev-vdW-DF2 too, in cells and meshes of their own, and each method has one cutoff for them and the slab. Atoms count as bonded within 1.22 times the sum of their covalent radii plus 0.1 Å, and hollows of different stacking aren't told apart.", "search": "The learned potential PET-MAD began 18 scans and 40 guesses with the bonds half made, and refined the lowest, which it also tried at 24 other places. Another learned potential climbed from 32 copies of the lowest tops. DFT tried 3 of the lowest paths, and a lower one may exist. Moves between sites and conformers are taken to be faster than the step. One calculator jumped between all these structures, which is the likely cause of any warning on its trajectory's energy.", "known_errors": ["Against 15 barriers of small molecules on Ru, Rh, Ir and NiAl, derived from measurements (three are those of functionals that match molecular beams, one of them RPBE), the mean absolute error was 0.41 eV (46% of the mean size) in rev-vdW-DF2, 0.50 (55%) in r²SCAN+rVV10, 0.35 (39%) in optB88-vdW and 0.16 (18%) in RPBE. On average rev-vdW-DF2 put the 7 from the gas 0.56 eV (77%) too low, the 5 splittings on the surface 0.29 eV (31%) too low and the 3 recombinations 0.28 eV (22%) too high. In rev-vdW-DF2, 29 differences between them of over 0.2 eV (0.87 on average) were 58% off, and 86% had the right sign. So rev-vdW-DF2 missed our pass mark (0.2 eV and 25%, with differences under 50% off and 85% right in sign). RPBE met it. Trends between faces are barely tested. No measured case had a halogen, a precursor or a large ligand, or was on Mo or a silicide.", "A random 162 steps were searched again on PET-MAD alone, about three times as hard and from another seed. In rev-vdW-DF2 its top was over 0.1 eV lower (about 14% of a typical barrier) in 24, and that much higher in 11. Only 10 of the lower ones were converged saddles that lead to the products, and those were at most 0.5 eV lower.", "As a test of the program alone, VASP made r²SCAN+rVV10 single points on the same structures for 1099 steps of smaller fragments without spin. Its barriers differed from our DFT code's by a mean 0.004 eV (0.6% of their mean size), and by at most 0.03."], "outcome": "The top is a saddle that was converged on DFT's forces, with a negative curvature along its mode. DFT relaxations from its two sides gave the structures before and after it. Those could stop at 0.05 eV/Å, so either may be a shelf and no true minimum.", "top_above_the_reactants_eV": {"rev-vdW-DF2": 2.08, "r²SCAN+rVV10": 2.2, "optB88-vdW": 2.0, "RPBE": 2.03, "range": "0.20 eV, 10% of their mean size (0.20 eV without RPBE)"}, "top_above_the_free_molecule_eV": {"rev-vdW-DF2": -1.21, "r²SCAN+rVV10": -1.45, "optB88-vdW": -1.25, "RPBE": -0.42, "range": "1.03 eV, 95% of their mean size (0.24 eV without RPBE)", "signs": "agree"}, "reaction_energy_eV": {"rev-vdW-DF2": -0.38, "r²SCAN+rVV10": -0.41, "optB88-vdW": -0.52, "RPBE": -0.62, "range": "0.24 eV, 50% of their mean size (0.14 eV without RPBE)", "signs": "agree"}, "rates": {"about": "By transition-state theory, at kT/h over the highest in free energy of the top and the two sides, with no tunnelling, diffusion or count of equivalent paths. Where two fragments meet, a constant is per site, and is to be multiplied by both coverages. The adsorbate's atoms vibrate harmonically on a rigid slab, with imaginary modes and those under 50 cm⁻¹ raised to that, which understates the entropy of what is loosely bound.", "°C": [200, 300, 400], "forward": {"rev-vdW-DF2_zero_point_change_to_the_top_eV": -0.07, "rev-vdW-DF2_prefactor_over_the_top_at_300_°C_per_s": "1.1e+13", "log10_rate_constant_per_s": {"rev-vdW-DF2": [-8.4, -4.6, -1.9], "r²SCAN+rVV10": [-9.7, -5.6, -2.8], "optB88-vdW": [-7.6, -3.9, -1.3], "RPBE": [-7.8, -4.1, -1.5], "range": [2.1, 1.7, 1.5], "range_without_RPBE": [2.1, 1.7, 1.5]}}, "backward": {"rev-vdW-DF2_zero_point_change_to_the_top_eV": -0.01, "rev-vdW-DF2_prefactor_over_the_top_at_300_°C_per_s": "5.5e+12", "log10_rate_constant_per_s": {"rev-vdW-DF2": [-13.5, -8.9, -5.7], "r²SCAN+rVV10": [-14.9, -10.1, -6.7], "optB88-vdW": [-14.1, -9.4, -6.1], "RPBE": [-15.4, -10.5, -7.0], "range": [1.9, 1.6, 1.3], "range_without_RPBE": [1.4, 1.2, 1.0]}}, "from_the_gas": {"about": "Of an ideal gas that is trapped at every collision, and then either leaves or takes this step, on 15 sites a nm².", "collisions_per_site_and_s_at_10_Pa": [16000.0, 14000.0, 13000.0], "log10_chance_per_collision": {"rev-vdW-DF2": [0.0, 0.0, 0.0], "r²SCAN+rVV10": [0.0, 0.0, 0.0], "optB88-vdW": [0.0, 0.0, 0.0], "RPBE": [-0.1, -0.5, -0.9], "range": [0.1, 0.5, 0.9], "range_without_RPBE": [0.0, 0.0, 0.0]}}}, "in_rev-vdW-DF2": {"apart": {"HCN*": "C to 3 Ta; N to 3 Ta", "CH*": "C to 3 Ta", "N*": "N to 3 Ta"}, "along_the_path": {"before": {"eV_against_the_top_on_the_structures_mesh": -1.92, "parting_C1–N3_Å": 1.39, "bonded": "C to 3 Ta; N to 2 Ta"}, "top": {"eV_against_the_top_on_the_structures_mesh": 0.0, "parting_C1–N3_Å": 2.31, "bonded": "C to 3 Ta; N to 2 Ta"}, "after": {"eV_against_the_top_on_the_structures_mesh": -0.07, "parting_C1–N3_Å": 2.63, "bonded": "C to 2 Ta; N to 2 Ta"}}, "at_the_top": {"bonds_to_the_slab_Å": {"C1–Ta(s)": [2.13, 2.2, 2.61], "N3–Ta(s)": [1.93, 1.95]}, "own_bonds_Å": {"C1–H2": 1.09}, "bader_charge_e": -2.02, "bader_charges_e": {"C1": -0.91, "H2": 0.09, "N3": -1.21}, "work_function_eV": {"clean": 4.28, "with_it": 4.58}, "d_band_centre_of_the_bonded_atoms_when_clean_eV": 0.9, "largest_move_of_a_slab_atom_Å": 0.19, "wavenumbers_cm-1": "266i 224 422 534 592 601 611 759 3048", "structure_Å": "C1 0.00 0.00 0.60; H2 0.26 0.28 1.62; N3 1.45 1.80 0.51; Ta(s) 1.92 0.71 -1.03; Ta(s) -1.52 0.60 -0.77; Ta(s) 0.63 -1.81 -0.49; Ta(s) 0.68 3.28 -0.47"}}, "notes": ["No barrier was sought between the gas and its adsorbed state."], "run_times": ["a search for a fragment's poses with the learned potential PET-MAD (99 atoms): 316 s on 16 vCPUs (Intel Xeon).", "a search for a step's saddles with the learned potential PET-MAD (99 atoms): 1,331 s on 16 vCPUs (Intel Xeon).", "rev-vdW-DF2 search for a saddle and its ends in our DFT code, with the learned potential PET-MAD choosing the steps (99 atoms): 1,433 s on 16 vCPUs (Intel Xeon).", "rev-vdW-DF2 relaxation of a slab in our DFT code (96 atoms): 72 s on 16 vCPUs (AMD EPYC).", "rev-vdW-DF2 single point on a slab in our DFT code, with a search for lower electronic states, 3 runs (96 to 99 atoms): 51 to 1,028 s each on 16 vCPUs (Intel Xeon).", "r²SCAN+rVV10 single point on a slab in our DFT code, with a search for lower electronic states, 2 runs (96 to 99 atoms): 290 to 514 s each on 16 vCPUs (AMD EPYC, Intel Xeon).", "optB88-vdW single point on a slab in our DFT code, with a search for lower electronic states, 2 runs (96 to 99 atoms): 78 to 99 s each on 16 vCPUs (AMD EPYC).", "RPBE single point on a slab in our DFT code, with a search for lower electronic states, 2 runs (96 to 99 atoms): 87 to 153 s each on 16 vCPUs (AMD EPYC, Intel Xeon).", "searches for saddles and their ends with a learned potential, and not DFT (99 atoms): 11 s on one shared H100.", "rev-vdW-DF2 force constants of an adsorbate by finite differences in our DFT code (99 atoms): 805 s on 16 vCPUs (Intel Xeon)."]}